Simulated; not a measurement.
{"material": "amorphous Ga₃₉Sn₃₉Zn₂₂ oxide", "nominal_atomic_percent": {"Ga": 15.09, "O": 61.32, "Sn": 15.09, "Zn": 8.51}, "how_its_cells_were_made": "The learned potential PET-MAD-S 1.6 cooled 6 melts of about 100 atoms (starting temperature 3300 to 3500 K) at 73 to 78 K/ps, with its pressure corrected to DFT's, to 45% of their starting temperature, and then to 300 K in a few ps. VASP, in r²SCAN+rVV10 without spin, then relaxed each glass's atoms and volume at 0 K. Springs kept the hot anions from pairing. So fast a quench leaves more disorder than a real glass has, and the composition may really crystallise or unmix.", "cell": "Number 1 of 6. One cell's values scatter about the glass's.", "atoms_in_the_cell": {"Ga": 16, "O": 63, "Sn": 15, "Zn": 9}, "structure": {"method": "A learned potential's quench, last relaxed in r²SCAN+rVV10 by our DFT code.", "cubic_cell_side_angstrom": 10.688, "positions_angstrom": {"Ga": [[4.92, 3.82, 9.4], [2.94, 5.75, 9.35], [10.31, 4.84, 6.7], [4.05, 7.18, 3.65], [8.75, 2.52, 0.03], [8.56, 7.94, 6.62], [2.49, 4.12, 7.03], [2.86, 1.92, 9.03], [8.7, 2.77, 4.78], [1.6, 9.67, 3.36], [0.35, 9.66, 8.16], [8.93, 4.55, 2.06], [4.5, 7.73, 0.64], [4.6, 1.76, 6.4], [10.14, 5.59, 9.91], [3.6, 4.73, 1.75]], "O": [[4.48, 2.27, 10.35], [7.22, 3.61, 4.0], [1.37, 5.41, 10.52], [4.51, 2.28, 4.63], [6.75, 4.18, 9.47], [8.4, 6.26, 2.64], [4.65, 1.06, 2.36], [2.81, 1.98, 7.02], [0.79, 8.39, 4.59], [3.44, 7.46, 5.58], [3.04, 3.83, 8.8], [10.01, 1.45, 4.74], [8.05, 8.91, 0.98], [4.12, 5.06, 0.06], [2.16, 3.48, 2.03], [3.07, 5.37, 3.55], [0.42, 6.19, 2.47], [1.96, 5.97, 7.69], [8.4, 6.34, 10.41], [4.75, 5.87, 8.49], [4.75, 8.45, 8.13], [3.95, 4.68, 6.15], [0.67, 5.69, 5.37], [5.52, 6.06, 4.47], [1.42, 9.82, 9.73], [1.8, 0.48, 2.22], [0.57, 8.76, 1.99], [9.04, 9.45, 3.46], [8.77, 4.19, 5.99], [9.68, 1.09, 0.9], [9.56, 5.33, 8.24], [6.05, 7.15, 10.68], [6.38, 7.9, 6.12], [6.84, 5.42, 7.09], [3.91, 0.39, 8.77], [2.92, 7.54, 10.08], [7.57, 0.96, 3.43], [10.65, 7.45, 10.2], [8.58, 2.37, 8.92], [6.85, 0.91, 0.89], [5.5, 2.74, 7.69], [4.98, 10.64, 6.12], [2.14, 0.31, 4.79], [3.37, 9.05, 3.59], [0.02, 0.53, 7.26], [0.76, 3.42, 6.93], [6.75, 10.66, 8.81], [9.49, 9.99, 9.2], [2.11, 9.13, 7.23], [8.86, 6.96, 5.11], [4.4, 9.62, 0.27], [9.91, 4.07, 0.42], [1.81, 2.93, 4.54], [10.4, 8.07, 7.24], [7.72, 3.3, 1.39], [8.14, 9.79, 6.54], [5.01, 3.83, 2.46], [9.96, 3.89, 3.43], [5.44, 8.04, 2.43], [1.38, 1.93, 10.05], [7.69, 7.86, 8.35], [7.8, 1.83, 6.33], [3.2, 6.99, 1.78]], "Sn": [[6.77, 6.15, 9.11], [7.44, 3.43, 7.54], [6.32, 2.35, 2.58], [5.02, 6.4, 6.5], [8.41, 10.63, 1.91], [3.18, 9.25, 9.01], [6.19, 9.53, 7.27], [2.96, 1.76, 3.3], [9.92, 7.61, 3.48], [1.45, 7.39, 6.3], [1.15, 4.62, 3.64], [1.38, 7.25, 0.92], [5.45, 0.54, 10.19], [8.85, 8.32, 9.96], [0.98, 1.61, 5.93]], "Zn": [[4.72, 9.86, 2.43], [8.72, 0.68, 7.9], [7.49, 5.58, 4.66], [3.43, 9.61, 5.6], [1.16, 3.49, 0.35], [0.87, 0.4, 0.46], [8.64, 0.05, 4.97], [7.08, 7.26, 1.67], [4.68, 4.24, 4.4]]}}, "density": {"method": "The volume that VASP's r²SCAN+rVV10 gave after the learned potential's quench.", "known_error": "It was 4% from the measured density (root mean square) in 45 oxide glasses and dense films.", "g_per_cm3": 6.11}, "thermal_conductivity": {"method": "Calculated by the harmonic theory of Allen and Feldman, in r²SCAN+rVV10 without spin, by our plane-wave PAW DFT code. That relaxed the cell's atoms again at its volume, to 0.003 eV/Å, and found its force constants by perturbation theory, at 500 eV and Γ. They were interpolated to 4×4×4 wavevectors, with the long-ranged forces of the Born charges. A mode's diffusivity sums its couplings to the others by the heat flux, and we gave that sum's delta function a Gaussian's standard deviation of 1 meV, which is four spacings of the lower half of the modes. The modes have Bose–Einstein statistics, and the structure is frozen at every temperature. Anharmonicity, the long free paths of sound waves, any electrons' heat and a film's interfaces are left out.", "known_error": "It usually reads low, and it failed its check on films. For about 55 bulk oxide glasses at room temperature, it gave a median 0.8 of the measured value, and 0.65 to 1.1 for eight in ten. About a quarter of those were measured as diffusivities, which we multiplied by our own heat capacities. For 19 oxide and nitride films the median was 0.8 too, but that range was 0.5 to 1.6, and it predicted the changes between one laboratory's films no better than assuming none. In–Zn and In–Ga–Zn oxides read 0.45 to 0.75, and no oxide of Hf or Zr could be checked. Other temperatures are nearly unchecked, and the cold values can be much lower still, as Si₃N₄'s was at 100 K.", "at_300_k_w_per_m_k": 0.872, "along_x_y_and_z_at_300_k_w_per_m_k": [0.845, 0.921, 0.851], "by_temperature_w_per_m_k": {"100 K": 0.463, "150 K": 0.625, "200 K": 0.738, "250 K": 0.817, "300 K": 0.872, "400 K": 0.94, "500 K": 0.977, "600 K": 0.999}}, "dielectric_response": {"method": "Perturbation theory in r²SCAN+rVV10 by our DFT code, on a shifted 2×2×2 mesh, with the ions' part from the harmonic modes at Γ. One soft mode can dominate that part in a cell.", "known_error": "These weren't themselves checked against measurements. In 356 oxide cells both constants were a median 2% above those of a method in VASP, whose static constant erred by about 25% against measured oxides. That one was 1.6 to 1.8 times too high for five of nine films with much La or Zr, and only 0.4 to 0.6 of the four highest measured constants, those of Nb₂O₅, SrTa₂O₆, LaLuO₃ and a bismuth borate.", "electronic_dielectric_constant": 4.08, "static_dielectric_constant": 14.6, "mean_born_charges_e": {"Ga": 3.07, "O": -2.07, "Sn": 4.05, "Zn": 2.25}}, "run_times": ["r²SCAN+rVV10 relaxation, perturbation theory with a field and Allen–Feldman sums in our DFT code (103 atoms): 647 s on 16 vCPUs (AMD EPYC)."]}